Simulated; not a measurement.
{"material": "amorphous SiO₂/largely crystalline HfO₂ with an oxide layer of 50% Al and 50% Ba", "family": "dipole layers between amorphous silica and largely crystalline hafnia", "design": {"dopant": "Ba", "codopant": "Al", "share": 50}, "added_cations_1e14_per_cm2": {"Al": 3.63, "Ba": 3.63}, "method": "Learned potentials made this structure. NEP89 quenched the two films, and PET-MAD relaxed them, and then, with every mass set to 25 u, melted the middle of the stack at 5000 K, held it at 3200 K for 4.5 ps, cooled it to 1400 K in 9 ps and then to 100 K, and relaxed it. r²SCAN at 500 eV (PAW, Γ point, dipole correction) then relaxed it for up to 12 steps, towards 0.12 eV/Å. Atoms tagged 0 stayed where the potentials put them, and those tagged 2 moved as one body. The undoped stacks' and crystalline oxides' values were calculated beforehand in the DFT code, with the same PAW files. A threshold shift is the vacuum step of a blank, which is the same stack with a layer of HfO₂, less this stack's.", "check_against_measurements": "This method missed its check: for six elements, differences between mean shifts were 0.32 V off, where 0.25 was allowed and predicting no change gives 0.44. That supports a large change's direction, and not its size. The other quantities are unchecked. Measured with Al alone, in other stacks: +40 mV for each 10¹⁴/cm² (Suarez-Segovia et al., IEEE Electron Device Letters), and +0.12 V for 0.56 nm of its oxide (Zheng et al., IEEE Transactions on Electron Devices, 2022). No measured shift was compared for Ba.", "limits": "There is no silicon channel, gate metal or fixed charge, and the layer was put at the interface by hand. The potentials have no explicit long-range electrostatics. PET-MAD's energies favour large dipoles more than r²SCAN's do, so it probably exaggerates differences between layers. The slab's free faces can set its gap. The melt's height is fixed by an assumed volume for each oxide, which the added thickness mostly repeats.", "note": "This is one small glass. Its step scatters from glass to glass by 0.6 to 1.2 V, depending on the layer, so only the mean of many is a prediction. A state's shares are as the DFT code divides it among the atoms, and another division would give other shares.", "zero_of_the_shifts": "The blank only adds HfO₂ to HfO₂, which should shift nothing, yet its vacuum step lies 0.26 ± 0.05 V from that of the stack with no layer, for an unknown cause. So the zero of these shifts is unsure by about that much, and those from the blank were mostly more negative than the measured ones.", "threshold_shift_of_all_cells_V": {"mean": -0.695, "standard_error": 0.081, "cells": 128, "mean_from_the_stack_with_no_layer": -0.43}, "r2SCAN": {"vacuum_step_hafnia_less_silica_eV": -0.167, "slab_gap_eV": 4.002, "highest_filled_state_shares": {"O": 0.95, "Si": 0.0, "Hf": 0.03, "Al": 0.01, "Ba": 0.0}, "lowest_empty_state_shares": {"O": 0.7, "Si": 0.25, "Hf": 0.01, "Al": 0.0, "Ba": 0.04}, "threshold_shift_V": -1.529, "largest_force_left_eV_per_angstrom": 0.106, "dopants": {"Al": {"effective_coordination_number": 4.19, "oxygen_bond_angstrom": 1.798, "share_of_its_oxygens_on_Si": 0.19, "share_of_its_oxygens_on_Hf": 0.81}, "Ba": {"effective_coordination_number": 4.93, "oxygen_bond_angstrom": 2.673, "share_of_its_oxygens_on_Si": 0.38, "share_of_its_oxygens_on_Hf": 0.69}}, "Si_O_Si_bridges": 45, "oxygens_on_one_Si": 6, "O_O_bonds": 0}, "structure_from_the_learned_potentials": {"cell_angstrom": [10.5, 10.5, 29.0], "elements": "O O O O O Si Si O O O O O O O Si O O Si O O O Si Si Si Si O O Si O O O Si O Si O O O O O O O Si O O O Si O Si O O Si Si O O Si O Si O O Si Si O O O Si O Si O O Si O Si O O O O Hf Hf O Hf Hf O O O O O O O O Hf O O Hf Hf O Hf O Hf Hf O O O Hf O Hf Hf O Hf O Hf O O O O Hf O Hf Hf O Hf O Hf O Hf O O O O O O O O O O O O O O O Hf Hf Hf O O O O Al O Ba O O Ba O O Ba Ba Al O O Al Al O", "tags": "000100001100000111100001011101001111100100100110101111101101001110011110211212212211111222212122211111211222112122121222111211122212112221212112111111111111111111", "positions_angstrom": [[8.595, 2.858, 5.166], [7.49, 2.323, 7.476], [4.572, 2.184, 7.76], [4.73, 6.85, 11.92], [8.938, 7.068, 8.417], [7.246, 3.088, 6.067], [4.482, 1.883, 6.171], [7.182, 4.684, 6.35], [7.616, 3.623, 11.796], [3.368, 2.278, 10.186], [0.291, 10.341, 7.83], [3.583, 8.041, 5.714], [9.866, 8.601, 6.124], [5.073, 6.066, 6.278], [10.054, 2.414, 5.768], [10.169, 4.459, 11.657], [2.389, 5.385, 11.808], [4.334, 3.062, 9.176], [1.398, 1.8, 12.01], [5.875, 2.416, 5.487], [7.478, 7.368, 6.316], [3.532, 6.531, 6.318], [8.811, 2.454, 8.398], [5.381, 8.198, 11.204], [6.568, 6.095, 6.853], [8.854, 3.666, 9.45], [1.762, 8.144, 9.973], [2.592, 1.236, 11.141], [2.935, 6.519, 7.839], [3.751, 4.607, 9.307], [10.207, 0.818, 5.43], [3.209, 9.513, 6.302], [4.922, 4.206, 12.176], [0.528, 8.446, 10.996], [10.382, 7.917, 14.67], [2.241, 0.056, 10.077], [8.994, 1.136, 9.357], [2.65, 5.409, 5.504], [6.499, 6.269, 8.474], [5.801, 3.126, 9.924], [4.184, 0.282, 5.926], [2.167, 3.931, 6.045], [1.042, 5.441, 9.644], [8.343, 9.506, 7.943], [10.048, 2.59, 7.378], [7.622, 6.855, 9.478], [3.676, 0.605, 12.2], [9.527, 10.202, 8.84], [8.176, 5.88, 10.619], [0.786, 3.398, 5.342], [3.916, 5.505, 12.5], [0.766, 9.124, 14.057], [9.889, 9.328, 10.183], [4.304, 8.783, 10.149], [0.877, 5.544, 11.255], [2.064, 4.099, 7.68], [2.901, 9.208, 9.485], [5.738, 9.427, 12.228], [1.741, 9.798, 5.706], [8.715, 4.405, 10.87], [8.673, 8.107, 7.148], [3.147, 9.31, 7.904], [0.133, 6.958, 11.513], [5.127, 0.481, 14.36], [5.182, 0.382, 12.786], [3.262, 2.797, 5.641], [2.335, 5.307, 8.75], [6.789, 7.942, 10.374], [6.055, 1.657, 12.147], [6.021, 3.176, 11.539], [8.242, 1.509, 17.729], [0.245, 10.005, 6.24], [4.042, 2.818, 23.767], [3.049, 9.948, 20.046], [10.212, 7.329, 17.584], [1.601, 2.818, 23.828], [9.113, 1.171, 19.574], [2.75, 4.567, 23.402], [9.25, 8.067, 21.814], [9.744, 0.833, 16.215], [0.162, 6.316, 22.304], [9.291, 9.822, 23.764], [3.492, 6.366, 18.672], [2.751, 1.499, 18.485], [8.18, 6.54, 19.442], [5.494, 9.63, 20.112], [3.529, 5.462, 14.036], [9.29, 2.821, 23.766], [6.849, 2.819, 23.821], [2.749, 1.067, 23.401], [6.53, 1.069, 22.003], [5.353, 6.516, 20.266], [7.996, 4.568, 23.395], [1.616, 10.209, 18.676], [1.601, 9.815, 23.826], [0.164, 2.819, 22.298], [9.253, 1.075, 21.81], [1.34, 2.962, 18.024], [6.933, 8.073, 19.842], [8.327, 9.384, 19.373], [5.653, 4.294, 18.341], [7.959, 4.314, 17.721], [2.749, 8.066, 23.404], [1.095, 9.765, 16.798], [4.252, 4.715, 19.68], [5.412, 6.319, 22.294], [6.526, 4.569, 22.004], [7.997, 8.068, 23.396], [5.112, 5.82, 16.146], [4.39, 1.031, 19.612], [4.002, 1.069, 21.816], [0.024, 4.569, 18.009], [6.85, 6.32, 23.819], [4.043, 9.821, 23.773], [9.991, 7.961, 19.47], [4.001, 8.073, 21.817], [1.567, 6.043, 18.109], [7.999, 1.069, 23.393], [1.278, 1.068, 22.012], [0.165, 9.816, 22.297], [0.13, 6.144, 20.128], [9.138, 4.541, 19.533], [8.016, 6.693, 16.094], [5.412, 2.819, 22.295], [2.372, 4.479, 16.718], [10.415, 2.849, 20.05], [0.15, 1.133, 18.257], [1.276, 4.57, 22.016], [1.603, 6.316, 23.834], [4.045, 6.319, 23.77], [0.129, 9.892, 20.126], [6.85, 9.82, 23.822], [3.571, 9.225, 17.552], [1.651, 8.039, 19.036], [9.247, 4.575, 21.811], [3.999, 4.573, 21.814], [9.291, 6.318, 23.775], [7.868, 2.849, 19.853], [1.278, 8.063, 22.015], [6.593, 5.974, 17.327], [5.411, 9.82, 22.298], [3.892, 8.216, 19.358], [5.697, 1.481, 18.203], [6.528, 8.07, 22.005], [4.885, 2.828, 20.295], [2.351, 4.262, 19.27], [9.321, 7.91, 16.116], [5.952, 7.816, 18.142], [2.558, 1.482, 14.573], [0.161, 0.101, 14.404], [2.329, 9.112, 14.552], [6.264, 10.117, 16.526], [8.789, 1.98, 14.935], [2.326, 6.942, 16.347], [9.39, 1.288, 12.539], [9.482, 4.367, 15.546], [3.42, 5.61, 15.779], [0.772, 9.224, 12.386], [8.749, 9.553, 16.268], [2.402, 8.686, 16.275], [6.906, 2.848, 18.302], [0.745, 2.386, 16.169]]}, "structure_after_r2SCAN": {"cell_angstrom": [10.5, 10.5, 29.0], "elements": "O O O O O Si Si O O O O O O O Si O O Si O O O Si Si Si Si O O Si O O O Si O Si O O O O O O O Si O O O Si O Si O O Si Si O O Si O Si O O Si Si O O O Si O Si O O Si O Si O O O O Hf Hf O Hf Hf O O O O O O O O Hf O O Hf Hf O Hf O Hf Hf O O O Hf O Hf Hf O Hf O Hf O O O O Hf O Hf Hf O Hf O Hf O Hf O O O O O O O O O O O O O O O Hf Hf Hf O O O O Al O Ba O O Ba O O Ba Ba Al O O Al Al O", "tags": "000100001100000111100001011101001111100100100110101111101101001110011110211212212211111222212122211111211222112122121222111211122212112221212112111111111111111111", "positions_angstrom": [[8.595, 2.858, 5.166], [7.49, 2.323, 7.476], [4.572, 2.184, 7.76], [4.786, 6.864, 11.805], [8.938, 7.068, 8.417], [7.246, 3.088, 6.067], [4.482, 1.883, 6.171], [7.182, 4.684, 6.35], [7.657, 3.644, 11.756], [3.514, 2.279, 10.169], [0.291, 10.341, 7.83], [3.583, 8.041, 5.714], [9.866, 8.601, 6.124], [5.073, 6.066, 6.278], [10.054, 2.414, 5.768], [10.205, 4.516, 11.643], [2.432, 5.41, 11.814], [4.397, 3.105, 9.147], [1.507, 1.954, 11.909], [5.875, 2.416, 5.487], [7.478, 7.368, 6.316], [3.532, 6.531, 6.318], [8.811, 2.454, 8.398], [5.426, 8.237, 11.156], [6.568, 6.095, 6.853], [8.896, 3.686, 9.429], [1.81, 8.172, 9.963], [2.669, 1.277, 11.093], [2.935, 6.519, 7.839], [3.756, 4.624, 9.297], [10.207, 0.818, 5.43], [3.209, 9.513, 6.302], [4.965, 4.208, 12.103], [0.594, 8.505, 10.996], [10.748, 8.218, 14.59], [2.274, 0.115, 10.024], [8.989, 1.136, 9.348], [2.65, 5.409, 5.504], [6.499, 6.269, 8.474], [5.885, 3.232, 9.829], [4.184, 0.282, 5.926], [2.167, 3.931, 6.045], [1.057, 5.49, 9.649], [8.343, 9.506, 7.943], [10.048, 2.59, 7.378], [7.631, 6.865, 9.469], [3.728, 0.611, 12.146], [9.527, 10.202, 8.84], [8.197, 5.9, 10.607], [0.786, 3.398, 5.342], [4.004, 5.54, 12.428], [1.122, 9.41, 13.953], [9.92, 9.328, 10.168], [4.351, 8.844, 10.116], [0.921, 5.599, 11.264], [2.064, 4.099, 7.68], [2.934, 9.248, 9.485], [5.784, 9.437, 12.202], [1.741, 9.798, 5.706], [8.756, 4.433, 10.85], [8.673, 8.107, 7.148], [3.147, 9.31, 7.904], [0.209, 7.025, 11.556], [5.283, 0.628, 14.256], [5.248, 0.414, 12.696], [3.262, 2.797, 5.641], [2.335, 5.307, 8.75], [6.831, 7.987, 10.33], [6.09, 1.661, 11.971], [6.079, 3.2, 11.451], [8.726, 1.941, 17.586], [0.245, 10.005, 6.24], [4.602, 3.266, 23.582], [3.573, 10.386, 19.851], [10.661, 7.77, 17.47], [2.16, 3.265, 23.643], [9.61, 1.6, 19.424], [3.31, 5.014, 23.217], [9.81, 8.514, 21.628], [10.176, 1.211, 16.103], [0.721, 6.764, 22.118], [9.85, 10.269, 23.579], [3.964, 6.789, 18.534], [3.243, 1.936, 18.313], [8.708, 6.984, 19.354], [6.02, 10.08, 19.915], [3.721, 5.536, 13.978], [9.85, 3.269, 23.581], [7.408, 3.266, 23.636], [3.308, 1.514, 23.216], [7.089, 1.517, 21.818], [5.883, 6.943, 20.067], [8.556, 5.016, 23.21], [2.128, 10.64, 18.489], [2.16, 10.263, 23.642], [0.723, 3.266, 22.113], [9.812, 1.522, 21.625], [1.799, 3.39, 17.906], [7.436, 8.506, 19.647], [8.839, 9.837, 19.236], [6.07, 4.7, 18.105], [8.398, 4.76, 17.571], [3.309, 8.513, 23.219], [1.624, 10.216, 16.602], [4.728, 5.135, 19.515], [5.971, 6.767, 22.108], [7.085, 5.017, 21.819], [8.556, 8.515, 23.211], [5.508, 6.274, 15.9], [4.897, 1.475, 19.435], [4.562, 1.517, 21.631], [0.475, 5.004, 17.848], [7.409, 6.767, 23.634], [4.602, 10.269, 23.588], [10.497, 8.42, 19.352], [4.56, 8.52, 21.632], [2.014, 6.468, 18.017], [8.559, 1.517, 23.208], [1.838, 1.515, 21.827], [0.724, 10.264, 22.112], [0.682, 6.585, 19.944], [9.612, 4.991, 19.376], [8.43, 7.068, 15.95], [5.972, 3.266, 22.11], [2.833, 4.842, 16.654], [10.926, 3.288, 19.858], [0.634, 1.531, 18.104], [1.836, 5.017, 21.831], [2.162, 6.764, 23.649], [4.605, 6.767, 23.585], [0.658, 10.343, 19.964], [7.41, 10.267, 23.636], [4.063, 9.604, 17.351], [2.143, 8.488, 18.871], [9.807, 5.022, 21.626], [4.558, 5.02, 21.629], [9.85, 6.766, 23.59], [8.36, 3.295, 19.696], [1.837, 8.51, 21.83], [6.966, 6.382, 17.13], [5.971, 10.267, 22.113], [4.397, 8.64, 19.177], [6.174, 1.919, 17.999], [7.087, 8.517, 21.82], [5.436, 3.268, 20.107], [2.823, 4.679, 19.165], [9.72, 8.276, 16.032], [6.453, 8.236, 17.943], [2.863, 1.892, 14.45], [0.554, 0.403, 14.284], [2.699, 9.378, 14.353], [6.693, 10.524, 16.36], [9.161, 2.284, 14.802], [2.752, 7.319, 16.216], [9.566, 1.393, 12.498], [9.879, 4.736, 15.408], [3.807, 5.955, 15.677], [0.945, 9.385, 12.288], [9.179, 9.928, 16.172], [2.873, 9.06, 16.095], [7.377, 3.283, 18.151], [1.129, 2.805, 16.031]]}, "run_times": ["melt and quench of 2 cells with the learned potential PET-MAD, 64 runs (162 atoms): 2,515 to 5,271 s each on 4 vCPUs (AMD EPYC, Intel Xeon).", "r²SCAN relaxation, 128 runs (162 atoms): 84 to 915 s each on 16 vCPUs (AMD EPYC, Intel Xeon).", "HSE06 single point, 4 runs (162 atoms): 379 to 1,149 s each on 16 vCPUs (AMD EPYC, Intel Xeon)."]}